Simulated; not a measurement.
{"formula": "BaCa3S4", "space_group": "P6_3/mmc", "property": "large polarons", "method": {"name": "r²SCAN+rVV10, by Fröhlich's model and Feynman's solution of it, from the band masses, the Born charges and the vibrations at Γ, with the response to a field in r²SCAN", "program": "dft", "known_error": "In our tests on six simple semiconductors and halides, the electrons' coupling lay within 20% of the value that follows from measurements in five (listed by Devreese, arXiv:cond-mat/0004497) and was half of it in CuCl (whose measured phonon we took from memory), and holes, edges of d or f bands and compounds of Pb, Bi or Po weren't tested."}, "notes": ["Masses are in electron masses, at the polar phonons' energy from each band edge, and α is the Fröhlich coupling. The model leaves out short-range forces, which can trap a carrier whatever its α.", "The remaining notes are on the crystal's structure and ground state.", "The gap in r²SCAN+rVV10 is typically 20 to 30% too narrow, by our tests."], "structure": {"cell": {"a": 4.103, "c": 27.334}, "sites": [["Ba", "2c", "1/3", "2/3", 0.25], ["Ca", "2a", 0, 0, 0], ["Ca", "4f", "1/3", "2/3", 0.6179], ["S", "4e", 0, 0, 0.1765], ["S", "4f", "1/3", "2/3", 0.059]], "relaxed_in": "r²SCAN+rVV10", "starting_structure": "a calculated one from the Alexandria database"}, "values": {"electron_frohlich_coupling": 1.74, "electron_polaron_binding_meV": 72, "electron_polaron_mass_m_e": 0.8, "hole_frohlich_coupling": 1.79, "hole_polaron_binding_meV": 74, "hole_polaron_mass_m_e": 0.84, "mean_longitudinal_polar_phonon_meV": 41}, "ground_state": {"method": "r²SCAN+rVV10", "program": "dft", "energy_above_hull_meV_per_atom": 40, "magnetic_order": "none"}, "notes_on_the_results": {"notes": ["ε∞ is 4.65 and ε₀ is 10.8, and 1/ε∞ − 1/ε₀, as a mean over directions, is 0.122. The longitudinal polar modes that screen most lie at about 41 meV.", "Electrons, at M: the conductivity mass is 0.56, and α uses ⟨√m⟩² = 0.60. Summed over the polar modes, α is 1.74, and with a mean phonon of 41 meV the length √(ħ/2mω) is 12.5 Å. The polaron is bound by 72.0 meV, and its mass is 0.80. By direction and band, the masses run from about 0.38 to 1.3 or more, so one mass stands for them only roughly.", "Holes, at Γ: the conductivity mass is 0.57, and α uses ⟨√m⟩² = 0.64. Summed over the polar modes, α is 1.79, and with a mean phonon of 41 meV the length √(ħ/2mω) is 12.2 Å. The polaron is bound by 74.3 meV, and its mass is 0.84. With the band's anisotropy, the coupling is taken to add to the polaron's mass as α = 2.07 would in a round band. By direction and band, the masses run from about 0.30 to 1.0 or more, so one mass stands for them only roughly."]}, "run_times": {"this_property": ["r²SCAN+rVV10 finite-difference Γ-point phonons with their ground state (16 atoms, 36 k-points): 46 s on 16 vCPUs (Intel Xeon).", "r²SCAN DFPT permittivity and Born charges with their ground state (16 atoms, 36 k-points, further k-points of its own for the field's response): 18 s on 16 vCPUs (Intel Xeon).", "r²SCAN+rVV10 single point with band energies, 2 runs (16 atoms, 36 k-points): 7 s (bands at 49 k-points) and 10 s (bands at 42 k-points) on 16 vCPUs.", "Together these used 22 vCPU-minutes."]}}